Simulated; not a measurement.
{"formula": "CuTaO3F", "space_group": "P-1", "property": "magnetic ground state among collinear orders", "method": {"name": "r²SCAN", "program": "dft", "known_error": "On insulators without a U in our tests, it told rightly whether a magnet has a net moment or is an antiferromagnet in 124 of 135, missed measured ordered moments by 0.4 μB on average, and gave an order to 9 of 22 that really have none. Its competing phases and elements may have used one too. Put on one zero, their energies agreed within 0.13 meV per atom in nine of ten, but about one magnetic run in fifty ended in another state."}, "notes": ["The moments are spins alone, and a site's is that within a sphere whose radius is about 0.4 of its atom's shortest bond.", "A label such as O1 counts that element's sites, in the structure's order.", "The values with spin–orbit coupling rest on a further run, with no atom moved and the spins started along c. All the others leave it out."], "caution": "Some of these results are doubtful; see the notes after them.", "structure": {"cell": {"a": 3.791, "b": 6.617, "c": 6.583, "alpha": 66.67, "beta": 86.54, "gamma": 81.37}, "sites": [["Cu", "2i", 0.2142, 0.3578, 0.1912], ["Ta", "2i", 0.2364, 0.1621, 0.781], ["O", "2i", 0.1773, 0.3944, 0.8886], ["O", "2i", 0.225, 0.3096, 0.4882], ["O", "2i", 0.2513, 0.9169, 0.144], ["F", "2i", 0.3335, 0.8535, 0.7586]], "relaxed_in": "r²SCAN", "starting_structure": "a calculated one from the Open Quantum Materials Database"}, "values": {"magnetic_order": "antiferromagnetic", "kind_of_order_is_decided_in_this_method": true, "net_moment_μB_per_formula_unit": 0.0, "site_moments_μB": {"Cu": [0.7, -0.7], "O1": [0.14, -0.14], "O2": [0.06, -0.06], "F": [0.04, -0.04]}, "with_spin_orbit": {"sizes_of_spin_moments_μB": {"Cu": 0.7}}, "without_it_on_the_same_k_points": {"sizes_of_spin_moments_μB": {"Cu": 0.7}}, "list_of_orders": [{"order": "the ground state's order (spins opposed in none of the Cu–Cu pairs at 2.89 Å, none at 3.37 Å, all at 5.14 Å and none at 5.20 Å)", "energy_meV_per_magnetic_atom": -3.2}, {"order": "spins opposed in none of the Cu–Cu pairs at 2.89 Å, all at 3.37 Å, all at 5.14 Å and none at 5.20 Å", "energy_meV_per_magnetic_atom": -3.0}, {"order": "spins opposed in none of the Cu–Cu pairs at 2.89 Å, none at 3.37 Å, none at 5.14 Å and all at 5.20 Å", "energy_meV_per_magnetic_atom": -2.5}, {"order": "spins opposed in none of the Cu–Cu pairs at 2.89 Å, all at 3.37 Å, none at 5.14 Å and all at 5.20 Å", "energy_meV_per_magnetic_atom": -2.3}, {"order": "parallel spins", "energy_meV_per_magnetic_atom": 0}, {"order": "spins opposed in all of the Cu–Cu pairs at 2.89 Å, none at 3.37 Å, all at 5.14 Å and all at 5.20 Å", "energy_meV_per_magnetic_atom": 3.4}]}, "ground_state": {"method": "r²SCAN", "program": "dft", "energy_above_hull_meV_per_atom": 51}, "notes_on_the_results": {"notes": ["By their coarse meshes of k-points, the list's energies can be several meV off.", "Spins are parallel out to 3.79 Å, and opposed in all of the Cu–Cu pairs at 5.14 Å and in none at 5.20 Å. The spins form (010) layers 1.7 to 4.3 Å apart, two up and two down.", "This is the lowest state found from 17 collinear starts. The list's distances and energies, per Cu, are from rougher runs with fewer k-points, on the structure relaxed from parallel spins. With the full k-points, and relaxed only where that promised a gain, this state lies 3.2 meV per Cu below parallel spins. Relaxing this order promised next to no gain, so its structure is the one to which the parallel start relaxed. The list leaves out further states, from −0.2 up.", "Without a U, the gap in r²SCAN of a compound with moments on an open d shell can be several times too narrow."]}}